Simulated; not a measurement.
{"formula": "VFeRuZn", "space_group": "F-43m", "property": "plasma frequency and Fermi velocity", "method": {"name": "r²SCAN", "program": "The DFT code and BoltzTraP2 26.3.1", "known_error": "In our tests on 28 metals, its plasma frequencies missed the measured ones by 13% in the median and were mostly too high, most of all in the magnets Fe and FeSn, at 1.7 and 2.6 times the measured."}, "notes": ["BoltzTraP2 interpolated the bands from 213 irreducible k-points. The sums over the Fermi surface are at 300 K, without spin–orbit coupling, averaged over magnetic domains. The plasma frequency is Drude's, unscreened. All electrons are taken to have one mean free path λ, which isn't calculated. Correlations that make electrons heavier are left out.", "These are the figures of the magnetic order that is given, and can change much with that order.", "The remaining notes are on the crystal's structure and ground state.", "r²SCAN puts the magnetic metals Cr, Fe and Co too low in energy beside many of their compounds, so one that has been made can seem unstable, most of all where that element is among its competing phases.", "r²SCAN can give a metal moments that are too large, or that the real one lacks, and can choose the wrong order."], "caution": "The crystal's structure or ground state is in some doubt; see the notes after the results.", "values": {"plasma_frequency_eV": 2.32, "rms_fermi_velocity_1e5_m_per_s": 1.73, "resistivity_times_mean_free_path_1e-16_ohm_m2": 18.9}, "structure": {"cell": {"a": 5.895}, "sites": [["V", "4a", 0, 0, 0], ["Fe", "4c", 0.25, 0.25, 0.25], ["Ru", "4d", 0.75, 0.75, 0.75], ["Zn", "4b", 0.5, 0.5, 0.5]], "relaxed_in": "r²SCAN", "starting_structure": "a calculated one from the Open Quantum Materials Database"}, "ground_state": {"method": "r²SCAN", "program": "dft", "energy_above_hull_meV_per_atom": 138, "magnetic_order": "antiferromagnetic"}, "notes_on_the_results": {"notes": ["On their own k-mesh, these sums have 0.88 states per eV and atom at the Fermi level.", "The remaining notes are on the crystal's structure and ground state.", "In its magnetic order, a distortion strains the crystal by up to 0.3% and shifts atoms by up to 0.03 Å, which is averaged out in the structure that is given."]}, "run_times": {"this_property": ["r²SCAN single point with band energies, 3 runs (8 atoms, 2,048 k-points, spin-polarised): from 26 s (bands at 213 k-points) to 52 s (bands at 320 k-points) on 16 vCPUs, summing to 2.0 min.", "BoltzTraP2, band interpolation and Boltzmann transport, 2 runs (8 atoms, 12 bands): 6 s (98 irreducible k-points) and 8 s (213 irreducible k-points) on 4 vCPUs (AMD EPYC).", "Together these used 33 vCPU-minutes."]}}